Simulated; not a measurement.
{"fragment": "SiFI", "formula": "SiFI", "face": "Mo₃Si(110)", "about": "Part of a network of reactions for the thermal atomic layer deposition of Mo3Si on itself. The slab was cut from the crystal at rev-vdW-DF2's lattice (a = 4.891 Å), and is 6.7 Å thick, with its lowest 44% of atoms held and Si outermost. In rev-vdW-DF2 it had the lowest surface energy of 15 endings of 5 low-index faces that aren't polar, each in its smallest cell, at chemical potentials midway between those of the film's equilibria with its two neighbouring solids. In rev-vdW-DF2's tests of this slab with Cl, CO and an adatom, a finer k-mesh than the energies' moved an energy of adsorption by up to 0.008 eV (0.5%), a wider cell (where the site was the same) by 0.005 eV (0.3%), and more held layers by 0.05 eV (3.1%), where the percentages are of those energies' mean size.", "method": "Plane-wave PAW DFT. rev-vdW-DF2 made the structures and vibrations, from starts that learned potentials proposed, and r²SCAN+rVV10, optB88-vdW and RPBE are single points on those structures. optB88-vdW is close kin to rev-vdW-DF2, so their agreement shows little, and RPBE has no dispersion, so it binds large fragments too weakly. A star marks what is adsorbed. Each fragment is alone in its cell on a clean face, where a film that grows is crowded and rough. Energies are electronic, with no zero-point energy unless they say so. The slab is Mo48Si24, with its lowest 32 atoms held, in a cell of 1.35 nm² by 22.5 Å, with a dipole correction. Its k-mesh is 2×2 shifted for structures and 3×3 shifted for energies, which are extrapolated from a Gaussian smearing of 0.2 eV. Each energy had a search for lower electronic states. rev-vdW-DF2's also tested for a magnet, and the other methods have spin only where it found one. Free molecules and solids were relaxed in rev-vdW-DF2 too, in cells and meshes of their own, and each method has one cutoff for them and the slab. Atoms count as bonded within 1.22 times the sum of their covalent radii plus 0.1 Å, and hollows of different stacking aren't told apart. Wavenumbers are with the slab held still, so by the reduced mass the stretch of a bond to one of its atoms is too low, by up to about half where that atom is much the lighter.", "search": "The learned potential PET-MAD relaxed 112 starts, which were made by docking it at random sites. It then tried 64 changes to the lowest. Another learned potential relaxed 144 more starts. DFT relaxed 5 of the proposed structures.", "known_errors": ["Against 9 binding energies of H, O and small molecules on Ru, Rh and Ir, derived from measurements, the mean absolute error was 0.33 eV (29% of the mean size) in rev-vdW-DF2, 0.49 (43%) in r²SCAN+rVV10, 0.33 (29%) in optB88-vdW and 0.29 (25%) in RPBE. In rev-vdW-DF2, all of them were too strong. RPBE's error is mostly that of NH₃ and two alkanes, which it binds too weakly or not at all. In rev-vdW-DF2, 7 differences between them of over 0.2 eV (0.61 on average) were 25% off, and 100% had the right sign. So rev-vdW-DF2 missed our pass mark (0.2 eV and 25%, with differences under 50% off and 85% right in sign). Trends between faces are barely tested. No measured case had a halogen, a precursor or a large ligand, or was on Mo or a compound.", "A random 75 early fragments were searched again, about three times as hard and from another seed. In rev-vdW-DF2 that found a state over 0.1 eV lower (3% of a mean formation energy) in 6 of them, by at most 0.8 eV. The larger ones among them had had about 50 to 65 starts on PET-MAD, where later ones have 112."], "first_starts_that_became_something_else_on_PET-MAD": {"SiF* + I*": 16, "F* + I* + Si*": 2}, "formation_energy_eV": {"reaction": "HF(g) + SiH4(g) + HI(g) → SiFI* + 3 H2(g)", "rev-vdW-DF2": -3.06, "r²SCAN+rVV10": -3.09, "optB88-vdW": -3.07, "RPBE": -2.2, "range": "0.89 eV, 31% of their mean size (0.03 eV without RPBE)", "signs": "agree"}, "in_rev-vdW-DF2": {"bonded": "Si to 1 Mo and 1 Si; I to 1 Mo", "bonds_to_the_slab_Å": {"Si2–Si(s)": [2.38], "Si2–Mo(s)": [2.44], "I3–Mo(s)": [2.97]}, "own_bonds_Å": {"F1–Si2": 1.62, "Si2–I3": 2.61}, "bader_charge_e": -0.19, "bader_charges_e": {"F1": -0.86, "Si2": 1.05, "I3": -0.38}, "work_function_eV": {"clean": 4.7, "with_it": 4.86}, "d_band_centre_of_the_bonded_atoms_when_clean_eV": -0.28, "largest_move_of_a_slab_atom_Å": 0.15, "wavenumbers_cm-1": "45 51 84 92 153 192 232 311 822", "poses_and_their_eV_above_it_on_the_structures_mesh": [["Si to 1 Mo and 1 Si; I to 1 Mo", 0.0], ["Si to 1 Mo and 1 Si; I to 1 Mo", 0.11], ["Si to 1 Mo and 1 Si", 0.35], ["Si to 2 Mo and 2 Si; I to 1 Mo", 0.36], ["Si to 3 Mo and 1 Si; I to 1 Si", 0.43]], "structure_Å": "F1 0.00 0.00 3.02; Si2 0.77 -0.47 1.68; I3 2.03 -2.62 2.47; Mo(s) 1.39 0.49 -0.48; Si(s) -0.29 -1.78 -0.01; Mo(s) 2.18 -2.60 -0.49"}, "run_times": ["a search for a fragment's poses with the learned potential PET-MAD (75 atoms): 426 s on 16 vCPUs (Intel Xeon).", "relaxations with a learned potential, and not DFT (75 atoms): 18 s on one shared H100.", "rev-vdW-DF2 relaxation of a slab, 6 runs (72 to 75 atoms): 31 to 361 s each on 16 vCPUs (AMD EPYC, Intel Xeon).", "rev-vdW-DF2 single point on a slab, with a search for lower electronic states, 3 runs (72 to 75 atoms): 19 to 261 s each on 16 vCPUs (AMD EPYC).", "r²SCAN+rVV10 single point on a slab, with a search for lower electronic states, 2 runs (72 to 75 atoms): 95 to 134 s each on 16 vCPUs (AMD EPYC).", "optB88-vdW single point on a slab, with a search for lower electronic states, 2 runs (72 to 75 atoms): 30 to 51 s each on 16 vCPUs (AMD EPYC).", "RPBE single point on a slab, with a search for lower electronic states, 2 runs (72 to 75 atoms): 39 to 41 s each on 16 vCPUs (AMD EPYC).", "rev-vdW-DF2 force constants of an adsorbate by finite differences in the DFT code (75 atoms): 372 s on 16 vCPUs (Intel Xeon)."]}